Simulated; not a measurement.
{"formula": "Ir3Ge7", "space_group": "Im-3m", "property": "dilute substitutional solute", "of": {"solute": "P"}, "method": {"name": "r²SCAN supercell, relaxed in a fixed cell and corrected for its strain", "program": "dft", "known_error": "In pure non-magnetic metals, plain r²SCAN missed 22 measured heats of solution by 0.13 eV on average and up to 0.5, 32 changes of volume by 0.6 Å³ and up to 3.8, with transition metals' the worst, and 18 bindings with a vacancy by 0.07 eV and up to 0.2, and all three heats at saturation were 0.3 to 0.7 eV too high; no compound was checked."}, "notes": ["One atom of P took the place of one of Ge or Ir in a supercell of 80 atoms that repeats every 12.3 Å, and the atoms were relaxed in the fixed cell. Each of three unlike sites was calculated.", "An element's sites are numbered in the order in which the structure lists them.", "The values leave out spin–orbit coupling."], "caution": "Some of these results are doubtful; see the notes after them.", "structure": {"cell": {"a": 8.704}, "sites": [["Ir", "12e", 0.3398, 0, 0], ["Ge", "12d", 0.25, 0, 0.5], ["Ge", "16f", 0.1673, 0.1673, 0.1673]], "relaxed_in": "r²SCAN", "starting_structure": "a calculated one from the Materials Project"}, "values": {"replaces": "Ge", "site": ["Ge", "16f", 0.1673, 0.1673, 0.1673], "heat_of_solution_from_its_element_eV": 0.28, "chemical_potential_of_the_replaced_atom_for_that_heat_from_its_element_eV": 0.0, "heat_of_solution_at_saturation_eV": 1.13, "change_of_volume_Å3_per_solute_atom": -0.9}, "ground_state": {"method": "r²SCAN", "program": "dft", "energy_above_hull_meV_per_atom": 10, "magnetic_order": "none"}, "notes_on_the_results": {"notes": ["Its heat of solution on Ge2 is 0.28 eV, counted from black P (space group Cmce; measured enthalpies usually start from red P or else from white P, which lies higher). That is for the growth of the host that favours the solute most, with a chemical potential, counted from the element at 0 K, of 0.00 eV for Ge, in equilibrium with elemental Ge. The heat would be 0.37 eV on Ge1 and 3.15 eV on Ir, in the growth that favours each. At saturation the heat on Ge2 is 1.13 eV, with chemical potentials, counted from the elements at 0 K, of −0.84 eV for P and 0.00 eV for Ge, in equilibrium with elemental Ge, solid Ir₄Ge₅ from the Materials Project and solid IrP₂ from the Materials Project. The higher the heat at saturation, the less dissolves.", "With the P on Ge2, relaxing moves the nearest atoms: 4 Ge by between 0.08 Å inwards and 0.05 Å outwards; 3 Ir by 0.10 Å inwards. The P ends 0.06 Å off the site, and as nearest neighbours has 3 Ir at 2.43 Å and 4 Ge at 2.48 to 2.93 Å. By the cell's stress and the host's bulk modulus, each atom of P would shrink the crystal by 0.9 Å³, or 6% of a mean atom's volume. This state has no moments, and no run started with one on the solute.", "On Ge1 the P would change the volume by −0.3 Å³, and has 4 Ir at 2.51 Å and 4 Ge at 3.07 Å. On Ir it would change the volume by +12.5 Å³, ends 0.74 Å off the site, and has 5 Ge at 2.27 to 2.55 Å.", "No site between the atoms was calculated. Each cell was relaxed again after the P had been pushed 0.3 Å off its place, so that no symmetry could hold it. That lowered the cell's energy by 0.21 eV for the lone P on Ir, and the results above are for that form. A lower form may still have been missed. Zero-point motion and the entropy of vibrations are left out.", "The remaining notes are on the crystal's structure and ground state.", "Spin–orbit coupling takes the ground state's density of states at the Fermi level from 0.07 to 0.13 per eV per atom."]}, "run_times": {"this_property": ["Choice of a supercell: 2 s on 16 vCPUs (AMD EPYC).", "r²SCAN single point (20 atoms, 500 k-points): 18 s on 4 vCPUs (AMD EPYC 9R45).", "r²SCAN single point, 10 runs: from 11 s (20 atoms, 500 k-points) to 8.1 min (80 atoms, 5×5×5 k-mesh) on 16 vCPUs, summing to 23 min.", "r²SCAN relaxation in a fixed cell, 10 runs (80 atoms, 16 k-points): from 35 s (4 steps) to 3.2 min (8 steps) on 16 vCPUs (AMD EPYC), summing to 14 min.", "Together these used 9.9 vCPU-hours.", "Its runs, timed or not, include those on the perfect crystal, but not any shared ones behind its elements' energies and its competing phases."]}}